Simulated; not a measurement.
{"series": "Capture at the levels of Be_Ga–v_Ga in zinc-blende GaAs", "what_changes": "the charge", "about": "These values are gathered from the members' own records, and the series may have further members that aren't given here. A pair of members is compared in the methods that have both. The methods disagree on it if two put it in opposite orders, each by more than any stated margin, and it's otherwise too close to tell if one is within that margin. Signs are counted likewise. A percentage is null where the mean size is within the margin. Agreement between methods doesn't show that they're right.", "quantities": [{"quantity": "the level above the valence band, in eV", "methods_and_checks": ["DFT, in supercells of 120 to 224 sites, with the screened hybrid HSE06, r²SCAN with 1/ε∞ of exact exchange (DD-r²SCAN), the middle-range hybrid HISS and plain r²SCAN. Each has its own band edges and its own curves, along the line between the two charges' minima. A small v is a vacancy. HSE06's levels passed their lab check, missing 55 measured ones, mostly in Si, Ge and GaN, by 0.13 eV on average (10% of the gap), while HISS's and r²SCAN's failed it. HSE06's differences within a host missed by 0.14 eV, nearly their own mean size, its only three in oxides were about 0.4 eV too shallow, and no gate oxide or silicon nitride was checked."], "members": [{"member": "(-1/-2)", "note": "Its own record has further notes.", "HSE06": 0.36, "DD-r²SCAN": 0.38}, {"member": "(-2/-3)", "note": "Its own record has further notes.", "HSE06": 0.67, "HISS": 0.88, "r²SCAN": 0.53}]}, {"quantity": "the mean of the two charges' relaxation energies, in eV", "methods_and_checks": ["DFT, in supercells of 120 to 224 sites, with the screened hybrid HSE06, r²SCAN with 1/ε∞ of exact exchange (DD-r²SCAN), the middle-range hybrid HISS and plain r²SCAN. Each has its own band edges and its own curves, along the line between the two charges' minima. A small v is a vacancy. These missed their lab check: 20 in HSE06, mostly in GaN, were too large by 0.17 eV on average (53% of their mean), as an offset and not a factor, though changes within a host were good to 28%."], "members": [{"member": "(-1/-2)", "note": "Its own record has further notes. DD-r²SCAN's and r²SCAN's rest on an extended curve."}, {"member": "(-2/-3)", "note": "Its own record has further notes. DD-r²SCAN's rests on an extended curve."}]}, {"quantity": "the classical barrier to capturing an electron, in eV, where the level is in the gap and the curves give one under 2.5", "methods_and_checks": ["DFT, in supercells of 120 to 224 sites, with the screened hybrid HSE06, r²SCAN with 1/ε∞ of exact exchange (DD-r²SCAN), the middle-range hybrid HISS and plain r²SCAN. Each has its own band edges and its own curves, along the line between the two charges' minima. A small v is a vacancy. These missed their lab check: half of 16 in HSE06 were 0.12 to 2.3 eV where the measured activation energy is under 0.09, so a high one doesn't show that the real capture is slow."], "members": [{"member": "(-1/-2)", "note": "Its own record has further notes. HSE06's, DD-r²SCAN's and r²SCAN's rest on an extended curve."}, {"member": "(-2/-3)", "note": "Its own record has further notes. HSE06's, DD-r²SCAN's and HISS's rest on an extended curve."}]}, {"quantity": "the classical barrier to capturing a hole, in eV, where the level is in the gap and the curves give one under 2.5", "methods_and_checks": ["DFT, in supercells of 120 to 224 sites, with the screened hybrid HSE06, r²SCAN with 1/ε∞ of exact exchange (DD-r²SCAN), the middle-range hybrid HISS and plain r²SCAN. Each has its own band edges and its own curves, along the line between the two charges' minima. A small v is a vacancy. These missed their lab check: half of 16 in HSE06 were 0.12 to 2.3 eV where the measured activation energy is under 0.09, so a high one doesn't show that the real capture is slow."], "members": [{"member": "(-1/-2)", "note": "Its own record has further notes. HSE06's, DD-r²SCAN's and r²SCAN's rest on an extended curve.", "r²SCAN": 0.02}, {"member": "(-2/-3)", "note": "Its own record has further notes. HSE06's is 0.7 to 1.1, by where the extension begins. DD-r²SCAN's and r²SCAN's rest on an extended curve."}]}]}